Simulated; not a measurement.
{"formula": "RbNb3VCl11", "space_group": "Pnma", "property": "relaxed structure and formation energy", "method": {"name": "r²SCAN+U (U = 1 eV on V)", "program": "dft", "known_error": "On oxides and halides with a U in our tests, it missed measured formation enthalpies by 0.03 eV per atom and volumes by 1% on average. Its competing phases and elements may have used any of our builds. Put on one zero, their energies agreed within 0.13 meV per atom in nine of ten, but about one magnetic run in fifty ended in another state."}, "notes": ["The hull is built from a list of measured and predicted phases of these elements, in the same method. Most of those were relaxed by a learned potential and then loosely by DFT, which in a few left the potential's cell as it was.", "The energies of the metals with a U, and of O₂, F₂ and Cl₂, each have a shift that is fitted to measured formation enthalpies.", "A label such as Nb1 counts that element's sites, in the structure's order.", "The formation energy is relative to bcc Rb, bcc Nb, V's fitted energy and Cl₂'s fitted energy.", "Our list of phases has no other structure of this formula, so none was compared.", "In our tests on five chlorides and bromides, the gap in r²SCAN with a U was up to 1.5 eV too narrow.", "r²SCAN+U can choose the wrong magnetic order, or give one to a crystal that really has none."], "structure": {"cell": {"a": 13.083, "b": 6.845, "c": 17.281}, "sites": [["Rb", "4c", 0.0087, 0.25, 0.2373], ["Nb", "4c", 0.3097, 0.25, 0.853], ["Nb", "8d", 0.2474, 0.5447, 0.4865], ["V", "4c", 0.3182, 0.25, 0.6629], ["Cl", "4c", 0.1381, 0.25, 0.91], ["Cl", "4c", 0.1723, 0.25, 0.5697], ["Cl", "4c", 0.3248, 0.25, 0.4157], ["Cl", "4c", 0.3439, 0.25, 0.0794], ["Cl", "4c", 0.4626, 0.25, 0.7546], ["Cl", "8d", 0.086, 0.5027, 0.4168], ["Cl", "8d", 0.1059, 0.0051, 0.0792], ["Cl", "8d", 0.2423, 0.0084, 0.7546]], "relaxed_in": "r²SCAN+U (U = 1 eV on V)", "before_relaxation": {"source": "a measured one from the Crystallography Open Database", "space_group": "Pnma", "cell": {"a": 12.771, "b": 6.811, "c": 17.183}, "sites": [["Rb", "4c", 0.0047, 0.25, 0.2401], ["Nb", "4c", 0.312, 0.25, 0.8531], ["Nb", "8d", 0.2481, 0.542, 0.4878], ["V", "4c", 0.3212, 0.25, 0.6632], ["Cl", "4c", 0.1363, 0.25, 0.9104], ["Cl", "4c", 0.1714, 0.25, 0.5709], ["Cl", "4c", 0.3277, 0.25, 0.4161], ["Cl", "4c", 0.3441, 0.25, 0.0814], ["Cl", "4c", 0.4682, 0.25, 0.7558], ["Cl", "8d", 0.0832, 0.5015, 0.418], ["Cl", "8d", 0.1009, 0.0053, 0.0797], ["Cl", "8d", 0.2431, 0.0071, 0.7547]]}}, "values": {"formation_energy_eV_per_atom": -1.68, "energy_above_hull_meV_per_atom": 0, "band_gap_eV": 0.62, "density_g_per_cm3": 3.46, "volume_Å3_per_atom": 24.18, "magnetic_order": "antiferromagnetic", "kind_of_order_is_decided_in_this_method": true, "net_moment_μB_per_formula_unit": 0.0, "dimensions_of_bonding": 3, "is_polar": false, "nearest_neighbours_Å": {"Nb–Cl": 2.44, "V–Cl": 2.47, "Rb–Cl": 3.45}, "neighbours": {"Rb": "12 Cl at 3.45 to 3.83 Å [RbCl₁₂ anticuboctahedron]", "Nb1 and Nb2": "6 Cl at 2.44 to 2.67 Å and 2 Nb at 2.80 to 2.81 Å [NbCl₆ octahedron, angles 79 to 109°]", "V": "6 Cl (1 at 2.47, 2 at 2.48 and 3 at 2.50 Å) [VCl₆ octahedron, angles 83 to 96°]", "Cl1": "3 Nb (2 at 2.44 and 1 at 2.45 Å)", "Cl2": "1 V at 2.50 Å and 2 Nb at 2.67 Å", "Cl3": "2 Nb at 2.57 Å (104° apart) and 1 Rb at 3.57 Å", "Cl4 and Cl6": "2 Nb at 2.44 to 2.45 Å (70° apart) and 1 Rb at 3.69 to 3.83 Å", "Cl5 and Cl8": "1 V at 2.47 to 2.50 Å, 1 Nb at 2.53 to 2.63 Å (V–Cl–Nb 80 to 82°) and 2 Rb at 3.46 to 3.73 Å", "Cl7": "1 V at 2.48 Å, 1 Nb at 2.51 Å (V–Cl–Nb 98°) and 1 Rb at 3.45 Å"}, "shortest_distances_of_other_pairs_Å": {"Nb–V": 3.29}, "lowest_mixture_of_other_formulas": [{"formula": "Nb3Cl8", "space_group": "P-3m1", "share_of_atoms": 0.688, "formation_energy_eV_per_atom": -1.57, "structure_is_from": "the Materials Project"}, {"formula": "RbVCl3", "space_group": "P6_3/mmc", "share_of_atoms": 0.312, "formation_energy_eV_per_atom": -1.916, "structure_is_from": "the Materials Project"}], "energy_above_that_mixture_meV_per_atom": -2}, "measured": ["Measured at an unlisted temperature: a = 12.771 Å, b = 6.811 Å and c = 17.183 Å (Duraisamy and Lachgar, Inorganic Chemistry, 2003; COD 4312573). The relaxed volume is 3.5% larger. In the measured cell, the relaxed fractional coordinates put every atom within 0.08 Å of its measured place.", "Measured: volume 23.35 Å³/atom (293 K, diffraction)."], "notes_on_the_results": {"notes": ["DFT reaches this structure both by itself and after a learned potential has taken the relaxation's first steps. No distortion of lower symmetry was looked for, except any that an order of spins or orbitals brings, so the crystal may be unstable against one.", "Through its 6 Cl, Nb1 shares a face with 1 V, and edges with 2 Nb. Through its 6 Cl, Nb2 shares edges with 3 Nb and 1 V. Through its 6 Cl, V shares a face with 1 Nb, and edges with 2 Nb. That count leaves out Rb.", "The relaxed crystal is itself among the listed phases, one from the Materials Project, and the Materials Project or the COD lists a sample in its space group.", "Occupations of the d shells' natural orbitals, out of 1 for each spin, with U = 1 eV on V: V, majority 0.99 × 2, 0.97, 0.17, 0.16 and minority 0.14, 0.13, 0.04, 0.03 × 2.", "Whether the band gap is direct is left open, since the calculated cell, of 128 atoms, is nearly 4 copies of a smaller one, whose bands it folds together."]}, "run_times": {"relaxation_and_ground_state": ["The learned potential PET-OMat, first guess at the structure, which DFT may not use (64 atoms): 12 s on 4 vCPUs (AMD EPYC).", "r²SCAN+U single point, 19 runs: from 20 s (64 atoms, 8 k-points, light settings) to 4.5 min (128 atoms, 16 k-points, spin-polarised) on 16 vCPUs, summing to 22 min.", "r²SCAN+U relaxation, 2 runs (64 atoms, spin-polarised): 48 s (8 k-points, 5 steps) and 79 s (16 k-points, 6 steps) on 16 vCPUs (AMD EPYC).", "r²SCAN+U single point with band energies, 2 runs (128 atoms, 16 k-points, spin-polarised): 7.4 min (bands at 39 k-points) and 8.3 min (bands at 21 k-points) on 16 vCPUs.", "Together these used 11 vCPU-hours."]}}